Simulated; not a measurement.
{"formula": "SrZrF6", "space_group": "Cmme", "property": "point defect", "of": {"defect": "La on Sr's site"}, "method": {"name": "HSE06 supercell at one k-point, with the atoms held where r²SCAN left them after a search in PBEsol, and corrected for its size", "program": "VASP 6.6.1, with our DFT code for the band gap and the permittivities, and pydefect 0.10.1 for the correction"}, "notes": ["Charges from +1 to −1 were calculated, in a supercell of 96 atoms whose images lie 10.7 Å apart. There, at one mean-value k-point, away from Γ, VASP relaxed ten defect structures with PBEsol, and then, with r²SCAN, the best at each charge that the defect held. A relaxation stops, often at its first step in the second functional, once it is predicted to gain under 4 meV more in the first or 8 meV in the second, and that gain is counted. One that runs out of steps may have up to 50 meV left. The size correction (after Kumagai and Oba) uses a static permittivity of 8.4 to 14.4 by axis.", "Only the nearest neighbours are listed, so longer bonds may be left out.", "The remaining notes are on the crystal's structure and ground state.", "The gap of a halide in r²SCAN is typically 25 to 35% too narrow, by our tests."], "caution": "Some of these results are doubtful; see the notes after them.", "values": {"host_band_gap_eV": 8.72, "stable_charges": null, "transition_levels": [{"charges": "+1/0", "above_valence_band_eV": null, "below_conduction_band_eV": null}]}, "structure": {"cell": {"a": 7.55, "b": 10.946, "c": 5.332}, "sites": [["Sr", "4g", 0, 0.25, 0.4531], ["Zr", "4a", 0.25, 0, 0], ["F", "8m", 0, 0.0764, 0.1543], ["F", "16o", 0.1888, 0.1281, 0.7385]], "relaxed_in": "r²SCAN", "starting_structure": "a calculated one from the Materials Project"}, "ground_state": {"method": "r²SCAN", "program": "our DFT code", "energy_above_hull_meV_per_atom": 0, "magnetic_order": "none"}, "notes_on_the_results": {"notes": ["VASP then ran HSE06 on two of the defect's structures and on the perfect cell, with the atoms held. Those are the states that were stable in r²SCAN or might become so, with any other spin that lay lowest in PBEsol but that neither of the two could hold, and the hybrid hasn't tested any other charge. The valence-band top is the perfect cell's highest level, moved by r²SCAN's step from its k-point to the true top, and the gap of 8.7 eV is HSE06's by our DFT code.", "The study in r²SCAN has these doubts. At a charge of 0 the electron settles on La, whose empty 4f levels r²SCAN puts too low, so that charge's energy and levels aren't settled. The hybrid ran only on its structures, so a level beside a charge of 0 isn't settled here either.", "As the Fermi level rises through the gap, the defect's charge seems to go from +1 to 0. (+1/0) isn't settled: at a charge of 0, the study in r²SCAN, with self-interaction taken out, traps its electron, and the hybrid binds it less than that study does, and by under 0.6 eV if at all, on a structure from that study. It isn't known whether the defect can turn negative.", "Counting from the valence-band top, the study from r²SCAN's energies, in the same gap, has (+1/0) at 6.27 eV. That study's energy at a charge of 0 isn't plain r²SCAN's, whose self-interaction tends to spread a carrier. The trapped electron's energy is taken from its orbital, as calculated in the same structure without that carrier. Not all of that study's levels are settled.", "At a charge of +1, it has 10 F at 2.40 to 2.84 Å, where Sr had 10 F at 2.48 to 2.89 Å.", "With self-interaction taken out, the study in r²SCAN traps an electron 2.45 eV from the conduction-band bottom, at a charge of 0. Methods can differ by half an eV or more on such a carrier, even on one structure.", "Where La has a partly filled d or f shell, its levels are less sure, since its structures and spins come from semilocal functionals, and a hybrid too can misplace such a shell. At a charge of −1 the extra electrons spread widely from each of the search's usual starting structures that settled in PBEsol, whose conduction band lies too low. So four distorted starting structures were relaxed again at a k-point where that band lies 0.05 eV higher. None gave a settled structure with those electrons localised in the gap. A DX centre isn't ruled out.", "These further numbers aren't settled. A state at a charge of 0 isn't counted, since a carrier is bound less than in r²SCAN with its self-interaction taken out. If it is counted, then by HSE06's own states, at +1 and 0, (+1/0) lies 0.06 eV inside the conduction band.", "No starting structure put a second electron into the first one's distortion, so a state with two may lie lower than any here, which would deepen its level or add one.", "HSE06 often makes so wide a gap too narrow, by a few tenths of an eV or, in the widest, by over 2 eV, so levels may lie further from one edge or both than is given, and one just inside the true gap may be missed."], "on_the_method": {"known_error": "Twenty donors' levels were 0.13 eV from measured ones on average, but the eight deeper than 0.1 eV were 0.3 off and the worst 1.2."}}, "run_times": {"this_property": ["Our DFT code, r²SCAN single point (16 atoms, 54 k-points): 13 s on 4 vCPUs (Intel Xeon).", "Our DFT code, HSE06 single point with band energies (16 atoms, 36 k-points, bands at 1 k-point): 53 s on 16 vCPUs (Intel Xeon).", "Our DFT code, r²SCAN single point with band energies (16 atoms, 90 k-points, bands at 4 k-points): 15 s on 4 vCPUs (Intel Xeon).", "Our DFT code, r²SCAN DFPT Γ-point phonons, permittivity and Born charges with their ground state (16 atoms, 54 k-points, further k-points of its own for the field's response): 24 s on 16 vCPUs (AMD EPYC).", "pydefect, finite-size charge corrections, 16 runs: 2 to 3 s each on 4 vCPUs, summing to 37 s.", "Its runs, timed or not, include those on the perfect crystal, and the semilocal search for the defect's structures."]}}